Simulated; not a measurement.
{"formula": "Mg2HgZnS4", "space_group": "I-42m", "property": "point defect", "of": {"defect": "La on Hg's site"}, "method": {"name": "HSE06 supercell at one k-point, with the atoms held where r²SCAN left them after a search in PBEsol, and corrected for its size", "program": "VASP 6.6.1, with our DFT code for the band gap and the permittivities, and pydefect 0.10.1 for the correction"}, "notes": ["Charges from +1 to −1 were calculated, in a supercell of 48 atoms whose images lie 10.6 Å apart. There, at one mean-value k-point, away from Γ, VASP relaxed twelve defect structures with PBEsol, and then, with r²SCAN, the best at each charge that the defect held. A relaxation stops, often at its first step in the second functional, once it is predicted to gain under 4 meV more in the first or 8 meV in the second, and that gain is counted. One that runs out of steps may have up to 50 meV left. The size correction (after Kumagai and Oba) uses a static permittivity of 9.2 to 9.3 by axis.", "Where La has a partly filled d or f shell, its levels are less sure, since its structures and spins come from semilocal functionals, and a hybrid too can misplace such a shell.", "Only the nearest neighbours are listed, so longer bonds may be left out.", "The remaining notes are on the crystal's structure and ground state.", "The gap in r²SCAN is typically 20 to 30% too narrow, by our tests."], "caution": "Some of these results are doubtful; see the notes after them.", "structure": {"cell": {"a": 5.691, "c": 11.155}, "sites": [["Mg", "4d", 0, 0.5, 0.25], ["Hg", "2a", 0, 0, 0], ["Zn", "2b", 0, 0, 0.5], ["S", "8i", 0.2326, 0.2326, 0.374]], "relaxed_in": "r²SCAN", "starting_structure": "a calculated one from the Alexandria database"}, "values": {"host_band_gap_eV": 2.79, "stable_charges": [1, 0], "further_charges_may_be_stable": true, "transition_levels": [{"charges": "+1/0", "above_valence_band_eV": 2.75, "below_conduction_band_eV": 0.04, "kind": "shallow donor"}]}, "ground_state": {"method": "r²SCAN", "program": "our DFT code", "energy_above_hull_meV_per_atom": 29, "magnetic_order": "none"}, "notes_on_the_results": {"notes": ["VASP then ran HSE06 on three of the defect's structures and on the perfect cell, with the atoms held. Those are the states that were stable in r²SCAN or might become so, with any other spin that lay lowest in PBEsol but that neither of the two could hold, and the hybrid hasn't tested any other charge. The valence-band top is the perfect cell's highest level, moved by r²SCAN's step from its k-point to the true top, and the gap of 2.8 eV is HSE06's by our DFT code. These values leave out spin–orbit coupling, which hardly changes the ground state's gap.", "As the Fermi level rises through the gap, the defect's charge goes from +1 to 0. (+1/0) is shallow: no deeper state of its electron was found, and a hydrogen-like model with a calculated band mass of 0.23 free-electron masses binds it by roughly 0.037 eV. No negative state was found to be stable in the gap (but no starting structure put a second electron into the first one's distortion).", "Counting from the valence-band top, the study from r²SCAN's energies, in the same gap, has (+1/0) at 2.68 eV. That study's energy at a charge of 0 isn't plain r²SCAN's, whose self-interaction tends to spread a carrier. The trapped electron's energy is taken from its orbital, as calculated in the same structure without that carrier. Not all of that study's levels are settled.", "At a charge of +1, it has 4 S at 2.74 Å, where Hg had 4 S at 2.57 Å.", "A shallow level's depth isn't the hybrid's own, since the model takes its mass and permittivity from the study in r²SCAN. HSE06 often makes so wide a gap too narrow, by a few tenths of an eV or, in the widest, by over 2 eV, so levels may lie further from one edge or both than is given, and one just inside the true gap may be missed."], "on_the_method": {"known_error": "Twenty donors' levels were 0.13 eV from measured ones on average, but the eight deeper than 0.1 eV were 0.3 off and the worst 1.2."}}, "run_times": {"this_property": ["Our DFT code, r²SCAN single point (8 atoms, 75 k-points): 4 s on 4 vCPUs (AMD EPYC).", "Our DFT code, HSE06 single point (8 atoms, 75 k-points): 25 s on 16 vCPUs (AMD EPYC).", "Our DFT code, r²SCAN single point with band energies (8 atoms, 5×5×5 k-mesh, bands at 4 k-points): 6 s on 4 vCPUs (AMD EPYC).", "Our DFT code, r²SCAN DFPT Γ-point phonons, permittivity and Born charges with their ground state (8 atoms, 75 k-points, further k-points of its own for the field's response): 23 s on 16 vCPUs (AMD EPYC).", "pydefect, finite-size charge corrections, 20 runs: 2 to 4 s each on 4 vCPUs (AMD EPYC), summing to 49 s.", "Its runs, timed or not, include those on the perfect crystal, and the semilocal search for the defect's structures."]}}